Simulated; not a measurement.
{"formula": "Ge2TeSe", "space_group": "R3m", "property": "point defect", "of": {"defect": "interstitial Te"}, "method": {"name": "r²SCAN+rVV10 supercell at one k-point, searched from several starting structures in PBEsol, corrected for its size, and set against HSE06's band edges", "program": "VASP 6.6.1, with our DFT code for the band edges and the permittivity, and pydefect 0.10.1 for the correction", "known_error": "This sort of defect wasn't checked systematically, but donors' levels deeper than 0.1 eV were 0.4 eV from measured ones on average, and anion vacancies' 0.6 eV; formation energies were 0.5 eV off for Schottky and Frenkel pairs, nearly all in halides, and a like calculation of neutral oxygen vacancies was 0.8 eV off."}, "notes": ["Charges from 0 to −2 were calculated, in a supercell of 48 atoms whose images lie 11.4 Å apart. There, at one mean-value k-point, away from Γ, VASP relaxed 24 defect structures with PBEsol, and then, with r²SCAN+rVV10, the best at each charge that the defect held. A relaxation stops, often at its first step in the second functional, once it is predicted to gain under 4 meV more in the first or 8 meV in the second, and that gain is counted. One that runs out of steps may have up to 50 meV left. The size correction (after Kumagai and Oba) uses a static permittivity of 16 to 26 by axis.", "Only its likeliest places were calculated, so a lower one may have been missed. Only the nearest neighbours are listed, so longer bonds may be left out.", "Each charge's spin was chosen at a k-point that splits degenerate levels, and in PBEsol unless another came close there, so a higher one may be the true one.", "The remaining notes are on the crystal's structure and ground state.", "With spin–orbit coupling a gap in r²SCAN+rVV10 is usually too narrow, so it needn't be nearer the real one than the gap without."], "caution": "Some of these results are doubtful; see the notes after them.", "structure": {"cell": {"a": 3.941, "c": 23.933}, "sites": [["Ge", "3a", 0, 0, 0], ["Ge", "3a", 0, 0, 0.17], ["Te", "3a", 0, 0, 0.5681], ["Se", "3a", 0, 0, 0.3864]], "relaxed_in": "r²SCAN+rVV10", "starting_structure": "a calculated one from the Alexandria database"}, "values": {"host_band_gap_eV": 0.45, "stable_charges": [0, -1, -2], "further_charges_may_be_stable": true, "transition_levels": [{"charges": "0/-1", "above_valence_band_eV": 0.01, "below_conduction_band_eV": 0.44, "kind": "shallow acceptor"}, {"charges": "-1/-2", "above_valence_band_eV": 0.04, "below_conduction_band_eV": 0.41, "kind": "shallow acceptor"}], "formation_energy_with_fermi_level_at_valence_band_top_eV": {"0": 0.85, "-1": 0.86, "-2": 0.91}, "formation_energy_with_fermi_level_in_mid_gap_eV": 0.45, "growth_for_these_energies": {"favours_the_defect": "most", "chemical_potentials_from_elements_at_0_K_eV": {"Te": -0.07}, "in_equilibrium_with": ["the phases into which the crystal would decompose, in its place", "solid GeSe from Alexandria", "solid GeTe from Alexandria", "solid GeSe₂ from the Materials Project"]}, "opposite_growth": {"chemical_potentials_from_elements_at_0_K_eV": {"Te": -0.14}, "in_equilibrium_with": ["the phases into which the crystal would decompose, in its place", "elemental Ge", "solid GeTe from Alexandria"], "adds_to_formation_energy_eV": 0.07}}, "ground_state": {"method": "r²SCAN+rVV10", "program": "our DFT code", "energy_above_hull_meV_per_atom": 85, "magnetic_order": "none"}, "notes_on_the_results": {"notes": ["Aligned by the mean electrostatic potential, HSE06's valence-band top lies 0.04 eV below r²SCAN+rVV10's, and its conduction-band bottom 0.15 eV above r²SCAN+rVV10's, whose gap is 0.26 eV with the supercell's settings. These values leave out spin–orbit coupling, which narrows the ground state's gap by 0.14 eV. Unless it is said below, a deep level stays put while those edges move, so its depth changes by that edge's shift.", "The level (0/−1) is shallow: no deeper state of its hole was found by a search that began in PBEsol, and a hydrogen-like model with a calculated band mass of 0.4 free-electron masses binds it by roughly 0.011 eV. The level (−1/−2) is shallow: no deeper state of its hole was found by a search that began in PBEsol, and a hydrogen-like model with a calculated band mass of 0.4 free-electron masses binds it by roughly 0.044 eV.", "At a charge of −2, it has 4 Ge at 2.81 to 3.37 Å, and one Se atom has moved 4.3 Å away from it.", "At a charge of 0 it or the atoms near it can rearrange, but the best such structure that was found misses being stable by 0.11 eV where it comes nearest: it has 2 Se at 2.63 to 3.14 Å and 4 Ge at 2.78 to 3.17 Å, and one Se atom has moved 1.8 Å away from it.", "These energies put the crystal 85 meV per atom above its competing phases of other formulas, so it is taken as level with them, which narrows the chemical potentials' range or fixes them. From its element at 0 K, whatever else that would form, it costs 0.07 eV less.", "At a charge of 0 at least one starting structure didn't settle, or rearranged the whole cell, and is left out. No run was made at a positive charge, since the search stops where PBEsol shows no level of the defect's own for more holes, so such a state isn't ruled out. At charges of 0 and −2, ten of the structures began with this Te exchanged with a nearby Se. Low-lying results were relaxed at neighbouring charges too. The promising ones were relaxed with r²SCAN+rVV10 too, and were to count only where they lay over 0.05 eV below the best other structure. In VASP's runs with r²SCAN+rVV10, those led to a lower structure than the rest of the search did, by 0.68 eV at −2. At −2 this Te has taken the place of one Se, and lies 0.22 Å from that site. So the defect is there really Te on Se's site, with an interstitial Se 4.28 Å away. At −2 that Se has 2 Ge at 2.39 to 2.48 Å. No barrier between the forms was calculated, so a higher one may persist, with other levels. With a shallow or a trapped carrier, the defect keeps the form that it has at the charge which binds that carrier. The distortions that might trap a carrier at −2 were sought only on the Te and the atoms nearest it, which needn't include the displaced Se. Once this Te has the site of one Se, and that atom lies about 4.3 Å away or more, the two are taken as separate defects, and aren't counted here. Those may together cost less.", "Where this defect's charge is −2, an atom has left its site, or a carrier lies some way off, so the defect has no clear centre. The size correction's point charge is then put at whichever of several places, among the defect's parts, makes the correction largest. One point charge describes so extended a defect only roughly, so that energy and its levels are less sure.", "No growth is in equilibrium with so unstable a crystal. Its own atoms' chemical potentials are on average 0.09 eV higher than those that are used, and one element's may be many times that, which would shift the formation energies, but not the levels.", "The remaining notes are on the crystal's structure and ground state.", "Another structure of this formula, one from the Materials Project in space group R-3m, whose strongest bonds, judged by their lengths, form a three-dimensional network, lies 11 meV per atom below the crystal.", "In r²SCAN+rVV10, a gap as narrow as this crystal's is often half the real one, or less."]}, "run_times": {"this_property": ["Our DFT code, r²SCAN single point, 2 runs (4 atoms): 5 s (100 k-points) and 7 s (432 k-points) on 4 vCPUs (AMD EPYC).", "Our DFT code, r²SCAN single point with band energies, 6 runs (4 atoms, 256 k-points): from 6 s (bands at 23 k-points) to 10 s (bands at 152 k-points) on 4 vCPUs (AMD EPYC), summing to 45 s.", "Our DFT code, HSE06 single point with band energies (4 atoms, 196 k-points, bands at 6 k-points): 80 s on 16 vCPUs (AMD EPYC).", "Our DFT code, r²SCAN DFPT Γ-point phonons, permittivity and Born charges with their ground state (4 atoms, 256 k-points, 864-point k-mesh for the density and further k-points of its own for the field's response): 37 s on 16 vCPUs (AMD EPYC).", "pydefect, finite-size charge corrections, 13 runs: 2 to 6 s each on 4 vCPUs (AMD EPYC), summing to 43 s.", "Its runs, timed or not, include those on the perfect crystal, and any on an element, but not those behind its hull of competing phases."]}}